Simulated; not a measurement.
{"formula": "EuNi2Si2", "space_group": "I4/mmm", "property": "plasma frequency and Fermi velocity", "method": {"name": "r²SCAN", "program": "The DFT code and BoltzTraP2 26.3.1", "known_error": "In our tests on 28 metals, its plasma frequencies missed the measured ones by 13% in the median and were mostly too high, most of all in the magnets Fe and FeSn, at 1.7 and 2.6 times the measured."}, "notes": ["BoltzTraP2 interpolated the bands from 580 irreducible k-points. The sums over the Fermi surface are at 300 K, without spin–orbit coupling. The plasma frequency is Drude's, unscreened. All electrons are taken to have one mean free path λ, which isn't calculated. Correlations that make electrons heavier are left out.", "These are the figures of the magnetic order that is given, and can change much with that order.", "The remaining notes are on the crystal's structure and ground state.", "r²SCAN puts Eu's filled 4f levels too high, which narrows the gap of a compound of divalent Eu or closes it, and its volume can be 5% too small. It also binds trivalent Eu too weakly, by about 0.6 eV for each Eu atom beyond its usual error, in our test against measurement.", "r²SCAN can choose the wrong magnetic order in a metal."], "structure": {"cell": {"a": 4.004, "c": 9.702}, "sites": [["Eu", "2a", 0, 0, 0], ["Ni", "4d", 0, 0.5, 0.25], ["Si", "4e", 0, 0, 0.3677]], "relaxed_in": "r²SCAN", "starting_structure": "a calculated one from the Materials Project"}, "values": {"plasma_frequency_eV": 3.9, "rms_fermi_velocity_1e5_m_per_s": 3.29, "resistivity_times_mean_free_path_1e-16_ohm_m2": 11.6, "lowest_plasma_frequency_eV": 3.32, "highest_plasma_frequency_eV": 4.16, "resistivity_times_mean_free_path_along_best_axis_1e-16_ohm_m2": 10.5, "resistivity_times_mean_free_path_along_worst_axis_1e-16_ohm_m2": 14.5}, "ground_state": {"method": "r²SCAN", "program": "dft", "energy_above_hull_meV_per_atom": 0, "magnetic_order": "antiferromagnetic"}, "notes_on_the_results": {"notes": ["The plasma frequency is 4.16 eV in the ab plane and 3.32 along c, with a root mean square of 3.90.", "The resistivity times λ is 10.5 × 10⁻¹⁶ Ω m² in the ab plane and 14.5 along c, with a harmonic mean of 11.6."]}, "run_times": {"this_property": ["r²SCAN single point with band energies, 6 runs (10 atoms, 576 k-points, spin-polarised): from 12 s (bands at 96 k-points) to 29 s (bands at 320 k-points) on 16 vCPUs (AMD EPYC), summing to 2.2 min.", "BoltzTraP2, band interpolation and Boltzmann transport, 3 runs (10 atoms): from 10 s (24 bands, 96 irreducible k-points) to 14 s (26 bands, 580 irreducible k-points) on 4 vCPUs (Intel Xeon), summing to 34 s.", "Together these used 38 vCPU-minutes."]}}